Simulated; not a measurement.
{"formula": "BaTi2Nb2O6", "space_group": "P4/mmm", "property": "relaxed structure and formation energy", "method": {"name": "r²SCAN+U (U = 1.4 eV on Ti)", "program": "dft", "known_error": "On oxides and halides with a U in our tests, it missed measured formation enthalpies by 0.03 eV per atom and volumes by 1% on average. Its competing phases and elements may have used any of our builds. Put on one zero, their energies agreed within 0.13 meV per atom in nine of ten, but about one magnetic run in fifty ended in another state."}, "notes": ["A learned potential took the relaxation's first steps, and DFT finished it. No distortion of lower symmetry was looked for, except any that an order of spins or orbitals brings, so the crystal may be unstable against one.", "The hull is built from a list of measured and predicted phases of these elements, in the same method. Most of those were relaxed by a learned potential and then loosely by DFT, which in a few left the potential's cell as it was.", "The energies of the metals with a U, and of O₂, F₂ and Cl₂, each have a shift that is fitted to measured formation enthalpies.", "A label such as O1 counts that element's sites, in the structure's order.", "The formation energy is relative to bcc Ba, Ti's fitted energy, bcc Nb and O₂'s fitted energy.", "Our list of phases has no other structure of this formula, so none was compared."], "caution": "Some of these results are doubtful; see the notes after them.", "values": {"formation_energy_eV_per_atom": -2.87, "energy_above_hull_meV_per_atom": 41, "band_gap_eV": 0.0, "states_at_fermi_level_per_eV_per_atom": 0.16, "unenhanced_sommerfeld_coefficient_mJ_per_K2_per_mol_of_atoms": 0.37, "density_g_per_cm3": 6.18, "volume_Å3_per_atom": 12.58, "magnetic_order": "none", "dimensions_of_bonding": 3, "is_polar": false, "nearest_neighbours_Å": {"Ti–O": 1.96, "Nb–O": 2.05, "Ba–O": 2.87}, "neighbours": {"Ba": "12 O (8 at 2.87 and 4 at 2.90 Å) [BaO₁₂ cuboctahedron]", "Ti": "5 O (1 at 1.96 and 4 at 2.05 Å) and 4 Nb at 2.97 Å [TiO₅ square pyramid]", "Nb": "4 O (2 at 2.05 and 2 at 2.10 Å), 4 Nb at 2.90 Å and 4 Ti at 2.97 Å", "O1": "4 Nb at 2.05 Å", "O2": "2 Ti at 1.96 Å (180° apart) and 4 Ba at 2.90 Å", "O3": "2 Ti at 2.05 Å, 1 Nb at 2.10 Å and 2 Ba at 2.87 Å"}, "shortest_distances_of_other_pairs_Å": {"Ba–Ti": 3.5, "Ti–Ti": 3.92}, "lowest_mixture_of_other_formulas": [{"formula": "Ba2Ti13O22", "space_group": "C2/m", "share_of_atoms": 0.478, "formation_energy_eV_per_atom": -3.213, "structure_is_from": "the Materials Project"}, {"formula": "Ba2Nb5O9", "space_group": "P4/mmm", "share_of_atoms": 0.353, "formation_energy_eV_per_atom": -2.901, "structure_is_from": "the Materials Project"}, {"formula": "Ba3Ti2NbO9", "space_group": "P-3m1", "share_of_atoms": 0.105, "formation_energy_eV_per_atom": -3.355, "structure_is_from": "Alexandria"}, {"formula": "Nb", "share_of_atoms": 0.065}], "energy_above_that_mixture_meV_per_atom": 41}, "structure": {"cell": {"a": 4.105, "c": 8.212}, "sites": [["Ba", "1a", 0, 0, 0], ["Ti", "2h", 0.5, 0.5, 0.2389], ["Nb", "2e", 0, 0.5, 0.5], ["O", "1b", 0, 0, 0.5], ["O", "1c", 0.5, 0.5, 0], ["O", "4i", 0, 0.5, 0.2439]], "relaxed_in": "r²SCAN+U (U = 1.4 eV on Ti)", "before_relaxation": {"source": "a calculated one, made by putting other elements into a structure from the Materials Project or the Crystallography Open Database and relaxing it with the learned potential PET-OMat", "space_group": "P4/mmm", "cell": {"a": 4.163, "c": 8.226}, "sites": [["Ba", "1a", 0, 0, 0], ["Ti", "2h", 0.5, 0.5, 0.2404], ["Nb", "2e", 0, 0.5, 0.5], ["O", "1b", 0, 0, 0.5], ["O", "1c", 0.5, 0.5, 0], ["O", "4i", 0, 0.5, 0.2441]]}}, "notes_on_the_results": {"notes": ["The states at the Fermi level are averaged over about 0.1 eV. Its bands overlap so little that this average may be what gives it most of them, so they and the Sommerfeld coefficient are only rough.", "Through its 12 O, Ba shares faces with 4 Ba and 8 Ti, and corners with 4 Ba and 8 Nb. Through its 5 O, Ti shares faces with 4 Ba, and corners with 5 Ti (Ti–O–Ti 178 to 180°) and 4 Nb. Through its 4 O, Nb shares corners with 4 Ba, 4 Ti and 6 Nb (Nb–O–Nb 90 to 180°).", "No lower state came from starting with parallel or opposed spins.", "Occupations of the d shells' natural orbitals, out of 1 for each spin, with U = 1.4 eV on Ti: Ti, 0.32, 0.26 × 2, 0.23, 0.13 in both spins.", "It has no gap, as the valence and conduction bands overlap, by at least 0.12 eV.", "The crystal comes out as a metal with its U, which suits insulators: a U favours moments, and an order of charges or orbitals that would open a gap can be missed."]}, "run_times": {"relaxation_and_ground_state": ["r²SCAN+U single point, 17 runs: from 7 s (11 atoms, 128 k-points, light settings) to 55 s (22 atoms, 64 k-points, spin-polarised, light settings) on 4 vCPUs, summing to 5.5 min.", "r²SCAN+U single point, 2 runs (22 atoms, 64 k-points, spin-polarised, light settings): 6 to 12 s each on 16 vCPUs (AMD EPYC).", "r²SCAN+U search for the lowest filling of the orbitals (11 atoms, 18 k-points, spin-polarised, light settings): 11 s on 4 vCPUs (AMD EPYC 9R45).", "r²SCAN+U relaxation, 2 runs (11 atoms): 20 s (648 k-points, 4 steps) and 38 s (294 k-points, spin-polarised, 5 steps) on 4 vCPUs.", "r²SCAN+U relaxation (11 atoms, 294 k-points, spin-polarised, 5 steps): 7 s on 16 vCPUs (AMD EPYC).", "r²SCAN+U single point with band energies, 2 runs (11 atoms, 648 k-points): 12 s (bands at 50 k-points) and 34 s (bands at 160 k-points) on 4 vCPUs.", "r²SCAN+U single point with band energies, 2 runs (11 atoms, 648 k-points): 3 s (bands at 33 k-points) and 3 s (bands at 488 k-points) on one H100 GPU.", "Together these used 36 vCPU-minutes and 6 s of an H100."]}}